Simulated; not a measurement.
{"formula": "AgZn2AlO4", "space_group": "I-42m", "property": "second-order optical susceptibility", "method": {"name": "r²SCAN perturbation theory to third order, for the electrons at low frequency with the ions held", "program": "The DFT code, with our own scripts for the figures over directions", "known_error": "In our tests on CdTe, ZnGeP₂, GaAs and ZnO, whose gaps in r²SCAN are under 1.5 eV, the largest entries were 1.2, 1.2, 1.35 and 3.2 times those measured with infrared light (ZnO's by Zu et al., arXiv:2304.14532), and a smaller entry was far rougher."}, "notes": ["The response has local fields but no excitons, and keeps r²SCAN's own gap, which is about 0.8 eV on its k-mesh, though a mesh can miss the band edges.", "d is half of χ⁽²⁾, in Voigt's notation with x, y and z along a, b and c. Symmetry, and Kleinman's at low frequency, gives the entries that aren't listed, and all change sign in the inverted crystal.", "A powder's d is Kurtz and Perry's root mean square over orientations, which ignores phase matching. The largest d is a size, without its sign.", "Miller's ratio is the powder's d over the cube of the mean linear susceptibility.", "r²SCAN can make the gap of an oxide of Zn far too narrow and the electrons' response too large, as in our tests it made ZnO's d₃₃ three times what Zu et al. (arXiv:2304.14532) measured.", "The remaining notes are on the crystal's structure and ground state.", "r²SCAN puts Cu's and Ag's filled d levels too high, so such a compound's gap is typically 0.8 to 1.5 eV too narrow, and can close."], "values": {"powder_d_pm_per_V": 18.3, "largest_d_with_pump_and_harmonic_polarised_alike_pm_per_V": 25.0, "light_polarised_for_that_d": "at θ = 55° from z and φ = 45° from x", "d_pm_per_V": {"d14": 21.7}, "refractive_indices_for_light_polarised": {"across c": 2.054, "along c": 2.015}, "miller_ratio_pm_per_V": 0.576}, "structure": {"cell": {"a": 4.816, "c": 8.355}, "sites": [["Ag", "2a", 0, 0, 0], ["Zn", "4d", 0, 0.5, 0.25], ["Al", "2b", 0, 0, 0.5], ["O", "8i", 0.2025, 0.2025, 0.3679]], "relaxed_in": "r²SCAN", "starting_structure": "a calculated one from the Alexandria database"}, "ground_state": {"method": "r²SCAN", "program": "dft", "energy_above_hull_meV_per_atom": 91, "magnetic_order": "none"}, "run_times": {"this_property": ["r²SCAN DFPT Raman tensors and χ⁽²⁾ with their ground state (8 atoms, 5×5×5 k-mesh, 9×9×9 k-mesh for the density and further k-points of its own for the field's response): 1.8 min on 16 vCPUs (AMD EPYC)."]}}